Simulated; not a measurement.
{"formula": "Hf4Fe5Al", "space_group": "P4/mmm", "property": "electric field gradients and quadrupole couplings", "method": {"name": "r²SCAN", "program": "dft", "known_error": "In our tests on 74 crystals, none a known magnet or with a U, 83 quadrupole couplings lay typically 10% from the measured ones, but small ones can be far off, and in four salts with nearly degenerate d orbitals Fe's Mössbauer splittings were mostly 1.6 to 3 times too large."}, "notes": ["The gradients are for atoms at rest. Vzz is the tensor's principal value of largest size. A coupling is the size of eQVzz/h, for the isotope's tabulated quadrupole moment Q (Stone, IAEA, INDC(NDS)-0833, 2021). A site's number counts its element's sites in the structure's order.", "Spin–orbit coupling is left out, which can move the gradients at and beside Hf. In our tests it moved some heavy elements' by next to nothing, and Bi's in Bi₂Se₃ by over half.", "The gradients are those of the magnetic state, whose order, uneven filling of the orbitals or slight distortion can give a site a gradient or an asymmetry that the structure's symmetry forbids. Where it makes a site's atoms differ, the largest is given. An NQR line leaves out the hyperfine field of that order, which would split it.", "The remaining notes are on the crystal's structure and ground state.", "r²SCAN puts the magnetic metals Cr, Fe and Co too low in energy beside many of their compounds, so one that has been made can seem unstable, most of all where that element is among its competing phases.", "r²SCAN can give a metal moments that are too large, or that the real one lacks, and can choose the wrong order."], "values": {"sites": {"Hf1": {"Vzz_1e21_V_per_m2": 2.72, "asymmetry": 0.0, "isotope": "177Hf", "quadrupole_coupling_size_MHz": 221, "highest_NQR_line_MHz": 47.4}, "Hf2": {"Vzz_1e21_V_per_m2": 3.19, "asymmetry": 0.0, "isotope": "177Hf", "quadrupole_coupling_size_MHz": 260, "highest_NQR_line_MHz": 55.8}, "Fe1": {"Vzz_1e21_V_per_m2": -0.22, "asymmetry": 0.0}, "Fe2": {"Vzz_1e21_V_per_m2": 0.22, "asymmetry": 0.0}, "Fe3": {"Vzz_1e21_V_per_m2": -0.6, "asymmetry": 0.0}, "Al": {"Vzz_1e21_V_per_m2": -0.28, "asymmetry": 0.0, "Vzz_axis": "along c", "isotope": "27Al", "quadrupole_coupling_size_MHz": 0.977, "highest_NQR_line_MHz": 0.293}}}, "structure": {"cell": {"a": 3.161, "c": 15.046}, "sites": [["Hf", "2g", 0, 0, 0.103], ["Hf", "2g", 0, 0, 0.309], ["Fe", "1c", 0.5, 0.5, 0], ["Fe", "2h", 0.5, 0.5, 0.2075], ["Fe", "2h", 0.5, 0.5, 0.4202], ["Al", "1b", 0, 0, 0.5]], "relaxed_in": "r²SCAN", "starting_structure": "a calculated one from the Alexandria database"}, "ground_state": {"method": "r²SCAN", "program": "dft", "energy_above_hull_meV_per_atom": 153, "magnetic_order": "ferrimagnetic"}, "notes_on_the_results": {"notes": ["By Löwdin's projections, Al's p orbital along the axis of Vzz holds 0.90 electrons, and the two across it 0.83 each on average. These counts move charge from anions to cations, so they compare only between sites with like neighbours, and to about 0.03 electron. In our tests an imbalance of under 0.2 electron followed the gradient poorly.", "At Hf1, Hf2, Fe1, Fe2 and Fe3, a coarser mesh of k-points may change the gradient by up to a quarter, or by 0.04 × 10²¹ V/m² where it is small."]}, "run_times": {"this_property": ["r²SCAN single point with electric field gradients, 2 runs (10 atoms, spin-polarised): 35 s (1,176 k-points) and 3.3 min (2,592 k-points) on 16 vCPUs.", "r²SCAN single point (10 atoms, 576 k-points, spin-polarised): 4.0 min on 4 vCPUs (Intel Xeon).", "Together these used 78 vCPU-minutes."]}}